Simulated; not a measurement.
{"formula": "BaPtBi", "space_group": "C2/m", "property": "orbital make-up of the electronic states", "method": {"name": "r²SCAN+rVV10, with Löwdin's projections of the states", "program": "our DFT code", "known_error": "In our tests on 61 crystals, our DFT code and VASP agreed within 0.05 eV on a centre and 1 point on a share nine times in ten, but another choice of orbitals often changes a share by 10 to 60% of itself, and typically moves a centre by 0.1 eV, or by 0.3 for an early metal's d and 0.7 for a metal's p."}, "notes": ["Our DFT code projects the states on free atoms' orbitals, made orthogonal by Löwdin's method, and our own script averages over energy, so counts and shares are approximate.", "A shell's centre is the mean energy of the middle 80% of its filled states, over all its element's atoms, and its marks are the means around their 10% and 90% points. Its count includes its share of the bonds, so a formally empty shell has one too.", "Energies are from the Fermi level, and states are counted down to −12 eV, or −17 for Ba 5p, Bi 6s and Bi 6p. A shell may have gaps between its marks, so its centre is a mean and needn't be a level. Weight in a distant band can pull a mark far out, and the centre too.", "Densities of states are of both spins, and are converged to about 5%, except beside narrow peaks and in dips. Those at the Fermi level are averaged over about 0.1 eV, so beside a steep edge they take in its tail.", "The rest of the states lies in shells that aren't named, such as most elements' outer s, or in no orbital, as between the atoms. Most metals' empty p shells aren't projected on, so their neighbours' counts and shares take in part of that weight.", "The empty d shell of Ba is projected on for the shares, and not for the counts.", "The d shell of Ba is wide enough to take in part of the neighbours' states, so its weight at the Fermi level can be too high.", "These states are calculated without spin–orbit coupling, which would split Ba 5p, Bi 6p and Pt 5d."], "structure": {"cell": {"a": 13.103, "b": 4.55, "c": 6.345, "beta": 102.64}, "sites": [["Ba", "4i", 0.1203, 0, 0.2913], ["Pt", "4i", 0.2143, 0, 0.8784], ["Bi", "4i", 0.3954, 0, 0.2511]], "relaxed_in": "r²SCAN+rVV10", "starting_structure": "a calculated one from the Alexandria database"}, "values": {"filled_shells": {"Ba 5p": {"electrons_per_atom": 6.0, "centre_eV": -13.96, "lower_mark_eV": -14.2, "upper_mark_eV": -13.6}, "Pt 5d": {"electrons_per_atom": 9.2, "centre_eV": -3.04, "lower_mark_eV": -4.6, "upper_mark_eV": -1.5}, "Bi 6s": {"electrons_per_atom": 1.8, "centre_eV": -11.03, "lower_mark_eV": -11.7, "upper_mark_eV": -7.2}, "Bi 6p": {"electrons_per_atom": 4.0, "centre_eV": -2.54, "lower_mark_eV": -5.2, "upper_mark_eV": -0.5}}, "states_at_the_fermi_level_per_eV_per_atom": 0.48, "mean_states_per_eV_per_atom_in_ranges_from_the_fermi_level": {"−1.5 to 0 eV": 0.56, "−0.3 to 0 eV": 0.53, "0 to 0.3 eV": 0.33, "0 to 1.5 eV": 0.51}, "shares_at_the_fermi_level_percent": {"Bi 6p": 41, "Pt 5d": 31, "Ba 5d": 19, "Bi 6s": 1, "the rest": 8}, "states_at_the_fermi_level_per_eV_per_atom_of_its_element": {"Ba 5d": 0.27, "Pt 5d": 0.45, "Bi 6s": 0.019, "Bi 6p": 0.59}}, "ground_state": {"method": "r²SCAN+rVV10", "program": "our DFT code", "energy_above_hull_meV_per_atom": 15, "magnetic_order": "none"}, "notes_on_the_results": {"notes": ["Within 1.5 eV of the Fermi level the density of states, per eV and atom and averaged over about 0.1 eV, is highest (0.90) at +1.20 eV. Within 1.5 eV of the Fermi level it is lowest (0.26) at +0.45 eV.", "The remaining notes are on the crystal's structure and ground state.", "Spin–orbit coupling takes the ground state's density of states at the Fermi level from 0.48 to 0.60 per eV per atom."]}, "run_times": {"this_property": ["Our DFT code, r²SCAN+rVV10 single point with density of states, 2 runs (6 atoms, 384 k-points, 2,475-point k-mesh for the density of states): 26 to 34 s each on 16 vCPUs (AMD EPYC).", "Of these, the runs added for the analysis of the shells (methods run: r²SCAN+rVV10) used 9.1 vCPU-minutes.", "Of these, the runs added for the analysis of the Fermi level (methods run: r²SCAN+rVV10) used 6.9 vCPU-minutes.", "A calculation may also rest on runs that weren't added for it."]}}